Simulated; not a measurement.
{"material": "amorphous As₃₁Ge₁₀Se₅₉", "family": "selector and phase-change alloys", "design": {"base": "Se", "second": "Ge", "second_percent": 10, "third": "As", "third_percent": 31, "fourth": null, "fourth_percent": 0}, "nominal_atomic_percent": {"As": 31.0, "Ge": 10.0, "Se": 59.0}, "method": "One cell of this glass, which learned potentials quenched from the melt and DFT then relaxed. One cell's values scatter about the glass's. The melts were cooled under a load, which was chosen to bring six trial glasses near their measured densities. So fast a quench leaves more disorder than a real glass has, and the composition may really crystallise or unmix. VASP then calculated the cells in r²SCAN+rVV10 at one k-point, without spin. A cell counts as relaxed if no force is over 0.15 eV/Å. A learned potential proposes how the ions follow a strain or a field, and directions in which it slides are pinned. That can leave one cell's modulus a fifth too high. The moduli are Voigt's averages, an upper bound. Neighbours are counted within 0.4 Å of the sum of their covalent radii but not across four-membered rings, and their means are over the atoms. The mean bond length averages each kind of bond's median. The formation energy is from the elements' crystals and molecules, whose runs had their own cutoff and k-meshes, with no correction. The electrons' responses are plain r²SCAN's. The spectrum is of independent electrons on a finer mesh, with the empty bands raised by HSE06's shift. Tauc's line is fitted where α is 100,000 to 400,000 per cm. The index is at 1550 nm, from that spectrum alone. The index leaves out the defects' absorption, below the Tauc gap or under 0.25 eV in r²SCAN. A nearly gapless cell's index can be a fifth from the others'.", "check_against_measurements": {"summary": "Against measurements on chalcogenide films and glasses, this method's mean error, and its root-mean-square error in a change, were: density 3% low and 4% (32 cases, and 1 with no value); Young's modulus 14% low and 20% (32 cases); index 7% high and 11% (18 cases); dielectric constant κ 4% high and 24% (8 cases, and 2 with no value); Tauc gap 22% low and 29% (27 cases). Over amorphous materials of all sorts, they were 1% high and 2% for 50 bond lengths, and 1% high and 13% for 53 coordination numbers. Between like materials the Tauc gap did no better than predicting no change. There were too few cases to judge dielectric constant κ. No formation energy or thermal conductivity was compared.", "properties": {"density": {"bar": "met", "least_change_taken_as_resolved": "10%"}, "Young's modulus": {"bar": "missed, with an error in a change of 20%, against a bar of 13% and 44% for predicting no change", "least_change_taken_as_resolved": "22%"}, "refractive index": {"bar": "missed, with an error in a change of 11%, against a bar of 3.5% and 22% for predicting no change", "least_change_taken_as_resolved": "13%"}, "mean bond length": {"bar": "missed, with an error in a change of 2.7% among films, against a bar of 2% and 22% for predicting no change", "least_change_taken_as_resolved": "4%"}, "mean coordination number": {"bar": "missed, with an error in a change of 13% (15% among films), against a bar of 10% and 69% for predicting no change", "least_change_taken_as_resolved": "17%"}}, "failed": {"Tauc gap, between like materials": "an error in a change of 29%, against a bar of 9% and 24% for predicting no change"}}, "atoms_in_the_cell": {"As": 32, "Ge": 10, "Se": 60}, "density_g_per_cm3": 4.457, "youngs_modulus_gpa": 17.554, "mean_coordination": 2.51, "mean_bond_length_angstrom": 2.418, "formation_energy_ev_per_atom": -0.083, "bulk_modulus_gpa": 13.797, "shear_modulus_gpa": 6.815, "failures": [], "structure_from_the_learned_potential": {"cubic_cell_side_angstrom": 14.316, "positions_angstrom": {"As": [[4.766, 13.077, 7.73], [12.877, 7.774, 10.392], [8.422, 8.222, 5.46], [5.453, 6.857, 1.75], [12.885, 13.673, 6.112], [3.837, 8.424, 10.501], [10.5, 3.914, 3.135], [7.035, 13.116, 13.183], [11.254, 9.962, 4.422], [0.383, 4.003, 3.487], [0.792, 6.468, 1.148], [4.704, 4.576, 2.348], [13.036, 1.004, 11.012], [11.771, 3.192, 5.275], [1.735, 0.148, 7.322], [0.604, 12.382, 12.255], [3.114, 7.256, 8.362], [13.178, 0.273, 3.821], [3.775, 4.529, 0.015], [5.636, 10.057, 3.294], [8.475, 9.466, 9.037], [1.473, 1.244, 2.121], [7.53, 14.307, 6.448], [8.47, 4.078, 12.772], [7.093, 1.871, 2.753], [3.528, 13.625, 13.996], [13.491, 2.628, 13.02], [1.419, 10.148, 0.366], [0.87, 4.922, 11.232], [8.891, 7.725, 1.618], [11.376, 5.911, 14.217], [4.957, 10.522, 0.967]], "Ge": [[2.57, 10.843, 7.913], [6.399, 6.742, 8.443], [12.18, 9.473, 7.811], [8.59, 9.862, 12.736], [10.828, 9.155, 0.902], [9.91, 14.143, 4.118], [7.189, 3.655, 9.961], [9.471, 1.072, 10.771], [2.21, 3.605, 8.561], [8.778, 4.441, 4.83]], "Se": [[3.75, 1.072, 1.397], [10.153, 4.275, 6.752], [1.571, 8.778, 7.392], [1.401, 4.279, 0.303], [13.262, 10.117, 9.822], [0.86, 7.343, 10.905], [14.246, 4.145, 9.141], [13.248, 10.106, 5.763], [12.362, 7.141, 8.075], [1.681, 0.202, 12.718], [9.172, 4.778, 10.548], [6.711, 11.054, 11.942], [8.718, 7.219, 8.024], [3.908, 6.954, 14.197], [13.958, 11.742, 0.07], [12.034, 8.114, 13.458], [2.454, 10.796, 12.603], [4.137, 10.695, 9.714], [9.606, 1.765, 2.495], [3.754, 11.68, 6.053], [7.245, 6.256, 4.739], [0.954, 12.502, 8.562], [6.902, 3.876, 1.456], [6.239, 12.56, 1.09], [13.495, 4.82, 5.426], [10.635, 0.263, 6.331], [5.138, 14.288, 12.313], [2.057, 2.432, 4.2], [8.036, 9.573, 3.004], [2.891, 11.288, 1.975], [7.79, 7.884, 13.855], [7.792, 13.191, 4.239], [3.189, 4.595, 10.545], [5.985, 4.426, 8.091], [5.225, 0.653, 6.319], [10.06, 10.568, 7.547], [6.166, 3.768, 12.084], [11.347, 2.09, 9.738], [7.06, 12.334, 7.762], [10.633, 7.607, 4.827], [6.065, 7.529, 10.656], [12.565, 1.635, 0.506], [7.537, 1.348, 9.433], [10.094, 13.09, 10.783], [5.008, 7.923, 6.998], [4.355, 8.046, 3.513], [9.248, 1.791, 13.021], [13.877, 1.226, 7.217], [7.044, 2.782, 4.946], [12.579, 9.59, 2.45], [9.944, 11.131, 14.213], [12.855, 5.759, 1.773], [2.911, 4.286, 6.521], [11.548, 13.008, 2.905], [11.759, 13.736, 12.339], [9.879, 9.019, 10.905], [1.643, 6.086, 3.38], [0.892, 13.464, 3.317], [12.12, 4.675, 12.308], [2.562, 1.32, 9.229]]}}, "structure_relaxed_by_dft": {"cubic_cell_side_angstrom": 14.308, "positions_angstrom": {"As": [[4.903, 13.308, 8.364], [12.878, 7.48, 10.288], [8.456, 8.182, 5.386], [5.461, 6.85, 1.75], [12.542, 13.38, 6.215], [3.753, 8.285, 10.494], [10.258, 3.752, 2.915], [7.201, 13.197, 13.157], [11.267, 9.86, 4.439], [0.425, 3.82, 3.231], [0.716, 6.696, 1.307], [4.501, 4.601, 2.215], [13.136, 1.161, 11.214], [11.656, 2.994, 4.976], [1.492, 14.26, 6.959], [0.628, 12.017, 12.31], [3.282, 7.279, 8.186], [12.959, 14.258, 3.947], [3.628, 4.819, 14.138], [5.717, 10.108, 3.29], [8.622, 9.539, 8.993], [1.255, 0.817, 2.088], [7.473, 0.214, 6.641], [8.499, 4.195, 12.896], [6.796, 1.817, 2.808], [3.59, 13.492, 13.74], [13.437, 2.551, 13.408], [1.354, 10.34, 0.92], [0.874, 4.536, 10.852], [9.02, 7.742, 1.57], [11.434, 5.995, 14.21], [5.092, 10.726, 0.976]], "Ge": [[2.564, 10.894, 7.985], [6.549, 6.913, 8.507], [12.303, 9.332, 7.741], [8.608, 9.93, 12.714], [10.902, 9.223, 0.813], [9.584, 13.977, 4.176], [7.297, 3.878, 10.032], [9.591, 1.264, 10.816], [2.326, 3.559, 8.074], [8.682, 4.329, 4.74]], "Se": [[3.497, 0.889, 1.21], [10.17, 4.105, 6.571], [1.773, 8.823, 7.18], [1.248, 4.747, 14.284], [13.381, 9.827, 9.799], [0.877, 6.982, 10.715], [0.03, 4.054, 8.632], [13.341, 9.952, 5.665], [12.387, 6.986, 7.934], [1.872, 14.099, 12.16], [9.234, 5.04, 10.718], [6.713, 11.135, 11.961], [8.866, 7.269, 8.048], [3.929, 7.218, 14.207], [14.191, 12.15, 0.31], [12.177, 8.176, 13.407], [2.259, 10.323, 13.007], [3.694, 10.661, 10.071], [9.256, 1.559, 2.444], [4.003, 12.036, 6.491], [7.239, 6.219, 4.744], [0.738, 12.382, 8.35], [6.681, 3.773, 1.389], [6.471, 12.691, 1.117], [13.43, 4.592, 5.141], [10.368, 0.18, 6.367], [5.329, 0.175, 12.377], [2.019, 2.181, 3.998], [8.152, 9.564, 3.027], [3.166, 11.518, 2.189], [7.79, 7.975, 13.864], [7.394, 13.219, 4.48], [3.218, 4.382, 10.182], [6.101, 4.618, 8.135], [5.202, 0.976, 7.021], [10.245, 10.566, 7.522], [6.215, 3.938, 12.128], [11.491, 2.303, 9.872], [7.26, 12.681, 8.185], [10.641, 7.485, 4.738], [6.099, 7.686, 10.7], [12.268, 1.544, 0.77], [7.666, 1.579, 9.481], [10.18, 13.254, 10.726], [5.236, 8.158, 7.042], [4.416, 8.122, 3.491], [9.291, 1.91, 13.077], [13.615, 1.002, 7.158], [6.78, 2.853, 4.944], [12.577, 9.658, 2.428], [9.976, 11.203, 14.177], [12.782, 5.875, 1.884], [3.188, 4.306, 6.135], [11.185, 12.804, 2.933], [11.825, 13.737, 12.349], [9.984, 9.162, 10.921], [1.705, 5.902, 3.376], [0.696, 13.109, 3.554], [12.179, 4.571, 12.449], [2.489, 1.213, 8.754]]}}, "run_times": ["melt and quench on a learned NEP in LAMMPS, and an anneal on PET-MAD-S 1.6, 6 runs (98 to 102 atoms): 895 to 1,034 s each on 4 vCPUs (AMD EPYC).", "r²SCAN+rVV10 relaxation in VASP, 6 runs (98 to 102 atoms): 306 to 2,054 s each on 16 vCPUs (AMD EPYC, Intel Xeon).", "r²SCAN response to a field in VASP, 4 runs (98 to 102 atoms): 1,314 to 1,904 s each on 16 vCPUs (AMD EPYC, Intel Xeon).", "r²SCAN+rVV10 force constants in VASP, 4 runs (98 to 102 atoms): 556 to 901 s each on 16 vCPUs (AMD EPYC).", "r²SCAN+rVV10 elastic constants in VASP, 6 runs (98 to 102 atoms): 844 to 1,509 s each on 16 vCPUs (AMD EPYC, Intel Xeon).", "HSE06 levels in VASP, 4 runs (98 to 102 atoms): 121 to 249 s each on 16 vCPUs (AMD EPYC, Intel Xeon).", "r²SCAN optical spectrum in VASP, 4 runs (98 to 102 atoms): 295 to 728 s each on 16 vCPUs (AMD EPYC, Intel Xeon)."]}